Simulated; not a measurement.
{"material": "amorphous Al₆₇Hf₁₇La₁₆ oxynitride with 42% N", "nominal_atomic_percent": {"Al": 29.01, "Hf": 7.36, "La": 6.93, "N": 23.82, "O": 32.89}, "how_its_cells_were_made": "The learned potential PET-MAD-S 1.6 cooled 6 melts of about 99 atoms (starting temperature 3500 to 3800 K) at 77 to 83 K/ps, with its pressure corrected to DFT's, to 45% of their starting temperature, and then to 300 K in a few ps. VASP, in r²SCAN+rVV10 without spin, then relaxed each glass's atoms and volume at 0 K. Springs kept the hot anions from pairing. So fast a quench leaves more disorder than a real glass has, and the composition may really crystallise or unmix.", "cell": "Number 3 of 6. One cell's values scatter about the glass's.", "atoms_in_the_cell": {"Al": 28, "Hf": 7, "La": 7, "N": 23, "O": 32}, "structure": {"method": "A learned potential's quench, last relaxed in r²SCAN+rVV10 by our DFT code.", "cubic_cell_side_angstrom": 10.817, "positions_angstrom": {"Al": [[7.88, 1.38, 5.26], [10.77, 9.19, 0.99], [1.22, 2.86, 9.17], [9.5, 7.32, 6.22], [0.65, 5.16, 4.64], [6.27, 10.72, 9.13], [3.29, 5.9, 5.59], [7.34, 7.52, 8.23], [0.13, 1.67, 6.66], [2.59, 2.85, 6.05], [7.07, 2.83, 9.88], [2.78, 9.9, 2.24], [8.43, 1.05, 7.76], [10.38, 7.33, 9.28], [5.52, 1.89, 7.37], [0.69, 3.82, 1.98], [1.7, 0.97, 0.76], [0.87, 8.24, 4.06], [5.07, 10.63, 1.35], [3.45, 8.9, 5.02], [6.52, 6.11, 6.04], [10.01, 10.22, 5.69], [9.92, 4.49, 10.26], [8.8, 9.76, 3.11], [1.02, 5.05, 7.57], [7.36, 1.74, 2.3], [7.44, 4.31, 3.79], [1.89, 0.55, 4.84]], "Hf": [[10.1, 1.97, 3.41], [5.13, 8.2, 9.92], [9.63, 6.79, 2.19], [6.71, 9.49, 6.04], [1.59, 7.72, 6.87], [9.43, 1.43, 0.12], [8.01, 9.0, 0.25]], "La": [[4.54, 4.56, 8.63], [5.87, 7.56, 3.29], [2.1, 6.0, 10.73], [3.98, 2.96, 2.66], [2.64, 10.46, 8.58], [8.73, 4.42, 7.46], [6.65, 5.25, 0.77]], "N": [[8.36, 10.38, 4.83], [10.27, 2.78, 9.69], [10.68, 5.81, 6.24], [10.75, 8.57, 5.7], [2.23, 9.83, 3.94], [1.07, 3.19, 7.3], [0.09, 5.56, 9.14], [6.27, 9.05, 8.17], [10.41, 8.88, 2.78], [8.0, 5.77, 2.77], [0.07, 0.88, 4.91], [5.24, 9.12, 4.81], [0.36, 1.94, 1.55], [6.83, 0.8, 6.65], [7.64, 7.58, 5.88], [0.03, 3.74, 3.69], [9.98, 7.67, 0.24], [2.67, 5.97, 7.4], [8.01, 2.51, 3.83], [7.77, 1.05, 9.46], [7.75, 8.56, 2.13], [2.46, 7.35, 4.83], [6.03, 9.91, 10.8]], "O": [[5.58, 3.49, 10.58], [2.44, 4.06, 9.66], [7.42, 4.7, 5.52], [7.21, 7.4, 10.11], [3.31, 8.67, 9.84], [9.06, 2.28, 6.55], [0.87, 8.34, 8.64], [2.36, 4.47, 5.07], [6.56, 3.14, 8.15], [9.98, 0.18, 7.37], [6.46, 6.03, 7.82], [4.84, 0.81, 8.61], [0.37, 6.5, 3.46], [1.52, 9.96, 0.95], [9.09, 7.43, 8.06], [4.31, 9.1, 1.95], [2.88, 1.95, 4.46], [5.87, 4.13, 2.87], [7.89, 2.61, 0.84], [4.19, 2.92, 6.82], [3.35, 0.7, 1.49], [10.5, 4.99, 1.06], [2.34, 4.38, 1.69], [1.83, 1.36, 9.9], [1.95, 0.95, 6.61], [9.73, 10.25, 0.0], [8.15, 4.47, 9.88], [8.71, 0.53, 2.16], [5.78, 1.08, 2.28], [4.63, 6.31, 10.58], [5.0, 6.03, 5.24], [2.97, 9.17, 6.72]]}}, "density": {"method": "The volume that VASP's r²SCAN+rVV10 gave after the learned potential's quench.", "known_error": "It was 4% from the measured density (root mean square) in 45 oxide glasses and dense films.", "g_per_cm3": 5.0}, "thermal_conductivity": {"method": "Calculated by the harmonic theory of Allen and Feldman, in r²SCAN+rVV10 without spin, by our plane-wave PAW DFT code. That relaxed the cell's atoms again at its volume, to 0.003 eV/Å, and found its force constants by perturbation theory, at 500 eV and Γ. They were interpolated to 4×4×4 wavevectors, with the long-ranged forces of the Born charges. A mode's diffusivity sums its couplings to the others by the heat flux, and we gave that sum's delta function a Gaussian's standard deviation of 1.4 meV, which is four spacings of the lower half of the modes. The modes have Bose–Einstein statistics, and the structure is frozen at every temperature. Anharmonicity, the long free paths of sound waves, any electrons' heat and a film's interfaces are left out.", "known_error": "It usually reads low, and it failed its check on films. For about 55 bulk oxide glasses at room temperature, it gave a median 0.8 of the measured value, and 0.65 to 1.1 for eight in ten. About a quarter of those were measured as diffusivities, which we multiplied by our own heat capacities. For 19 oxide and nitride films the median was 0.8 too, but that range was 0.5 to 1.6, and it predicted the changes between one laboratory's films no better than assuming none. In–Zn and In–Ga–Zn oxides read 0.45 to 0.75, and no oxide of Hf or Zr could be checked. Other temperatures are nearly unchecked, and the cold values can be much lower still, as Si₃N₄'s was at 100 K.", "at_300_k_w_per_m_k": 0.791, "along_x_y_and_z_at_300_k_w_per_m_k": [0.813, 0.787, 0.773], "by_temperature_w_per_m_k": {"100 K": 0.334, "150 K": 0.498, "200 K": 0.626, "250 K": 0.721, "300 K": 0.791, "400 K": 0.882, "500 K": 0.935, "600 K": 0.967}}, "dielectric_response": {"method": "Perturbation theory in r²SCAN+rVV10 by our DFT code, on a shifted 2×2×2 mesh, with the ions' part from the harmonic modes at Γ. One soft mode can dominate that part in a cell.", "known_error": "These weren't themselves checked against measurements. In 356 oxide cells both constants were a median 2% above those of a method in VASP, whose static constant erred by about 25% against measured oxides. That one was 1.6 to 1.8 times too high for five of nine films with much La or Zr, and only 0.4 to 0.6 of the four highest measured constants, those of Nb₂O₅, SrTa₂O₆, LaLuO₃ and a bismuth borate.", "electronic_dielectric_constant": 4.06, "static_dielectric_constant": 14.3, "mean_born_charges_e": {"Al": 2.62, "Hf": 4.04, "La": 4.15, "N": -2.57, "O": -2.24}}, "run_times": ["r²SCAN+rVV10 relaxation, perturbation theory with a field and Allen–Feldman sums in our DFT code (97 atoms): 491 s on 16 vCPUs (AMD EPYC)."]}